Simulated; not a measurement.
{"formula": "Sr3TaO6", "space_group": "P2_1/c", "property": "electric field gradients and quadrupole couplings", "method": {"name": "r²SCAN", "program": "dft", "known_error": "In our tests on 74 crystals, none a known magnet or with a U, 83 quadrupole couplings lay typically 10% from the measured ones, but small ones can be far off, and in four salts with nearly degenerate d orbitals Fe's Mössbauer splittings were mostly 1.6 to 3 times too large."}, "notes": ["The gradients are for atoms at rest. Vzz is the tensor's principal value of largest size. A coupling is the size of eQVzz/h, for the isotope's tabulated quadrupole moment Q (Stone, IAEA, INDC(NDS)-0833, 2021). A site's number counts its element's sites in the structure's order.", "Spin–orbit coupling is left out, which can move the gradients at and beside Ta. In our tests it moved some heavy elements' by next to nothing, and Bi's in Bi₂Se₃ by over half.", "The gradients are those of the magnetic state, whose order, uneven filling of the orbitals or slight distortion can give a site a gradient or an asymmetry that the structure's symmetry forbids. Where it makes a site's atoms differ, the largest is given. An NQR line leaves out the hyperfine field of that order, which would split it.", "The remaining notes are on the crystal's structure and ground state.", "Without a U, r²SCAN can turn an insulating oxide or halide with moments into a metal.", "r²SCAN can give a metal moments that are too large, or that the real one lacks, and can choose the wrong order."], "caution": "Some of these results are doubtful; see the notes after them.", "structure": {"cell": {"a": 5.89, "b": 6.157, "c": 10.216, "beta": 124.61}, "sites": [["Sr", "2a", 0, 0, 0], ["Sr", "4e", 0.2226, 0.0535, 0.7415], ["Ta", "2d", 0.5, 0, 0.5], ["O", "4e", 0.1799, 0.1772, 0.4523], ["O", "4e", 0.2586, 0.7359, 0.4293], ["O", "4e", 0.392, 0.0537, 0.2793]], "relaxed_in": "r²SCAN", "starting_structure": "a calculated one from the Alexandria database"}, "values": {"sites": {"Sr1": {"Vzz_1e21_V_per_m2": -5.96, "asymmetry": 0.39, "isotope": "87Sr", "quadrupole_coupling_size_MHz": 44.0, "highest_NQR_line_MHz": 7.23}, "Sr2": {"Vzz_1e21_V_per_m2": -4.92, "asymmetry": 0.76, "isotope": "87Sr", "quadrupole_coupling_size_MHz": 36.3, "highest_NQR_line_MHz": 5.75}, "Ta": {"Vzz_1e21_V_per_m2": -9.26, "asymmetry": 0.91, "isotope": "181Ta", "quadrupole_coupling_size_MHz": 710, "highest_NQR_line_MHz": 139}, "O1": {"Vzz_1e21_V_per_m2": -1.39, "asymmetry": 0.76, "Vzz_axis": "towards a neighbouring Ta", "isotope": "17O", "quadrupole_coupling_size_MHz": 0.859, "highest_NQR_line_MHz": 0.236}, "O2": {"Vzz_1e21_V_per_m2": 6.07, "asymmetry": 0.0, "Vzz_axis": "at 90° to its shortest bond (to Ta)", "isotope": "17O", "quadrupole_coupling_size_MHz": 3.75, "highest_NQR_line_MHz": 1.13}, "O3": {"Vzz_1e21_V_per_m2": 6.5, "asymmetry": 0.08, "Vzz_axis": "at 90° to its shortest bond (to Ta)", "isotope": "17O", "quadrupole_coupling_size_MHz": 4.02, "highest_NQR_line_MHz": 1.21}}}, "ground_state": {"method": "r²SCAN", "program": "dft", "energy_above_hull_meV_per_atom": 83, "magnetic_order": "ferromagnetic", "kind_of_order_is_decided_in_this_method": false}, "notes_on_the_results": {"notes": ["By Löwdin's projections, O1's p orbital along the axis of Vzz holds 1.67 electrons, and the two across it 1.65 each on average; O2's p orbital along the axis of Vzz holds 1.52 electrons, and the two across it 1.69 each on average; O3's p orbital along the axis of Vzz holds 1.52 electrons, and the two across it 1.69 each on average. These counts move charge from anions to cations, so they compare only between sites with like neighbours, and to about 0.03 electron. In our tests an imbalance of under 0.2 electron followed the gradient poorly.", "At Sr1, Sr2 and Ta, a coarser mesh of k-points may change the gradient by up to a quarter, or by 0.04 × 10²¹ V/m² where it is small.", "Where the asymmetry is near 1, Vzz's sign and axis say little.", "The remaining notes are on the crystal's structure and ground state.", "The magnetic order is undecided, since the lowest states are too close to rank with confidence."]}, "run_times": {"this_property": ["r²SCAN single point with electric field gradients, 2 runs (20 atoms, spin-polarised): 46 s (294 k-points) and 92 s (640 k-points) on 16 vCPUs (AMD EPYC).", "r²SCAN single point (20 atoms, 294 k-points, spin-polarised): 54 s on 16 vCPUs (AMD EPYC).", "Together these used 51 vCPU-minutes."]}}